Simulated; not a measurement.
{"series": "The ions of CrO2X, in the gas", "what_changes": "the ligand X", "about": "These values are gathered from the members' own records, and the series may have further members that aren't given here. A pair of members is compared in the methods that have both. The methods disagree on it if two put it in opposite orders, each by more than any stated margin, and it's otherwise too close to tell if one is within that margin. Signs are counted likewise. A percentage is null where the mean size is within the margin. Agreement between methods doesn't show that they're right.", "quantities": [{"quantity": "the vertical ionisation energy, in eV", "methods_and_checks": ["Single points in PySCF, in a triple-zeta basis with diffuse functions (quadruple zeta for CCSD(T)), on ωB97X-D3(BJ) structures, with a shared spin–orbit shift and, unless the value is vertical, zero-point energy. A member may never have been made. The check that follows covers only the members that are marked as within it. On 24 measured vertical ionisation energies of transition metals' compounds (d⁰ and d¹⁰ halides and oxides, metallocenes and two carbonyls), ωB97M-V is off by a mean of 0.22 eV (2.3%), which passes the limit of 5% that was set beforehand, as do its trends."], "members": [{"member": "CrO2F (X = F)", "note": "ωB97M-V is 0.85 eV from CCSD(T) for this value, so the main value is unsure. CCSD(T) is unsure, since its triples move it by 1.10 eV for this value. Its own record has more doubts.", "ωB97M-V": 11.54, "PBE0-D3(BJ)": 11.5, "r²SCAN-D4": 11.03, "B2GP-PLYP-D3(BJ)": 7.79, "CCSD(T)": 10.69}, {"member": "CrO2Cl (X = Cl)", "note": "ωB97M-V is 0.89 eV from CCSD(T) for this value, so the main value is unsure. CCSD(T) is unsure, since its triples move it by 1.17 eV for this value. Its own record has more doubts.", "ωB97M-V": 11.18, "PBE0-D3(BJ)": 11.08, "r²SCAN-D4": 10.62, "B2GP-PLYP-D3(BJ)": 7.22, "CCSD(T)": 10.3}, {"member": "CrO2Br (X = Br)", "note": "The double hybrid lies 2.62 eV outside the other functionals' range for this value. Either side may be wrong, as where one determinant describes a species badly. In ωB97M-V, CrO2Br⁺ at the neutral's structure is a mixture of spins (⟨S²⟩ is 0.24, against 0.00 for a pure singlet), and no energy is corrected for that. Its own record has more doubts.", "ωB97M-V": 10.95, "PBE0-D3(BJ)": 10.82, "r²SCAN-D4": 10.37, "B2GP-PLYP-D3(BJ)": 13.56, "CCSD(T)": 10.98}, {"member": "CrO2(OH) (X = OH, hydroxo)", "note": "ωB97M-V is 0.75 eV from CCSD(T) for this value, so the main value is unsure. CCSD(T) is unsure, since its triples move it by 0.99 eV for this value. Its own record has more doubts.", "ωB97M-V": 10.79, "PBE0-D3(BJ)": 10.73, "r²SCAN-D4": 10.28, "B2GP-PLYP-D3(BJ)": 7.26, "CCSD(T)": 10.05}], "agreement": {"margin": 0.05, "all methods": {"on_each_member's_sign": {"agree": 4, "disagree": 0}, "on_each_pair's_order": {"agree": 3, "disagree": 2, "too_close_to_tell": 1}}, "PBE0-D3(BJ) against ωB97M-V": {"on_each_member's_sign": {"agree": 4, "disagree": 0}, "on_each_pair's_order": {"agree": 6, "disagree": 0}, "mean_difference": -0.0825, "mean_absolute_difference_as_percent_of_the_mean_size": 0.7, "mean_absolute_difference_in_changes_between_members_as_percent_of_their_mean_size": 12.5}, "r²SCAN-D4 against ωB97M-V": {"on_each_member's_sign": {"agree": 4, "disagree": 0}, "on_each_pair's_order": {"agree": 6, "disagree": 0}, "mean_difference": -0.54, "mean_absolute_difference_as_percent_of_the_mean_size": 4.9, "mean_absolute_difference_in_changes_between_members_as_percent_of_their_mean_size": 10.5}, "B2GP-PLYP-D3(BJ) against ωB97M-V": {"on_each_member's_sign": {"agree": 4, "disagree": 0}, "on_each_pair's_order": {"agree": 3, "disagree": 2, "too_close_to_tell": 1}, "mean_difference": -2.16, "mean_absolute_difference_as_percent_of_the_mean_size": 31.2, "mean_absolute_difference_in_changes_between_members_as_percent_of_their_mean_size": 803.6}, "CCSD(T) against ωB97M-V": {"on_each_member's_sign": {"agree": 4, "disagree": 0}, "on_each_pair's_order": {"agree": 4, "disagree": 2}, "mean_difference": -0.61, "mean_absolute_difference_as_percent_of_the_mean_size": 5.6, "mean_absolute_difference_in_changes_between_members_as_percent_of_their_mean_size": 114.5}}}, {"quantity": "the adiabatic ionisation energy, in eV", "methods_and_checks": ["Single points in PySCF, in a triple-zeta basis with diffuse functions (quadruple zeta for CCSD(T)), on ωB97X-D3(BJ) structures, with a shared spin–orbit shift and, unless the value is vertical, zero-point energy. A member may never have been made. Each ion has the lowest form that any start reached. Other isomers weren't searched for, and may lie lower. The check that follows covers only the members that are marked as within it. On 23 measured adiabatic ionisation energies of transition metals' compounds (small oxides, carbonyls, Cp compounds and three monofluorides), ωB97M-V is off by a mean of 0.22 eV (2.9%), which passes the limit of 5% that was set beforehand, as do its trends."], "members": [{"member": "CrO2F (X = F)", "note": "ωB97M-V is 0.68 eV from CCSD(T) for this value, so the main value is unsure. CCSD(T) is unsure, since its triples move it by 0.97 eV for this value. Its own record has more doubts.", "ωB97M-V": 11.2, "PBE0-D3(BJ)": 11.14, "r²SCAN-D4": 10.74, "B2GP-PLYP-D3(BJ)": 7.63, "CCSD(T)": 10.51}, {"member": "CrO2Cl (X = Cl)", "note": "ωB97M-V is 0.73 eV from CCSD(T) for this value, so the main value is unsure. CCSD(T) is unsure, since its triples move it by 0.99 eV for this value. Its own record has more doubts.", "ωB97M-V": 10.81, "PBE0-D3(BJ)": 10.71, "r²SCAN-D4": 10.34, "B2GP-PLYP-D3(BJ)": 7.13, "CCSD(T)": 10.09}, {"member": "CrO2Br (X = Br)", "note": "The methods disagree on the spin of CrO2Br⁺: the triplet is lower in ωB97M-V, by up to 0.12 eV. The relaxed CrO2Br⁺ is taken as the singlet in every method. ωB97M-V is 0.76 eV from CCSD(T) for this value, so the main value is unsure. Its own record has more doubts.", "ωB97M-V": 10.61, "PBE0-D3(BJ)": 10.49, "r²SCAN-D4": 10.11, "B2GP-PLYP-D3(BJ)": 8.86, "CCSD(T)": 9.86}, {"member": "CrO2(OH) (X = OH, hydroxo)", "note": "ωB97M-V is 0.60 eV from CCSD(T) for this value, so the main value is unsure. CCSD(T) is unsure, since its triples move it by 0.83 eV for this value. Its own record has more doubts.", "ωB97M-V": 10.44, "PBE0-D3(BJ)": 10.36, "r²SCAN-D4": 9.99, "B2GP-PLYP-D3(BJ)": 7.15, "CCSD(T)": 9.84}], "agreement": {"margin": 0.05, "all methods": {"on_each_member's_sign": {"agree": 4, "disagree": 0}, "on_each_pair's_order": {"agree": 2, "disagree": 2, "too_close_to_tell": 2}}, "PBE0-D3(BJ) against ωB97M-V": {"on_each_member's_sign": {"agree": 4, "disagree": 0}, "on_each_pair's_order": {"agree": 6, "disagree": 0}, "mean_difference": -0.09, "mean_absolute_difference_as_percent_of_the_mean_size": 0.8, "mean_absolute_difference_in_changes_between_members_as_percent_of_their_mean_size": 8.1}, "r²SCAN-D4 against ωB97M-V": {"on_each_member's_sign": {"agree": 4, "disagree": 0}, "on_each_pair's_order": {"agree": 6, "disagree": 0}, "mean_difference": -0.47, "mean_absolute_difference_as_percent_of_the_mean_size": 4.4, "mean_absolute_difference_in_changes_between_members_as_percent_of_their_mean_size": 6.5}, "B2GP-PLYP-D3(BJ) against ωB97M-V": {"on_each_member's_sign": {"agree": 4, "disagree": 0}, "on_each_pair's_order": {"agree": 3, "disagree": 2, "too_close_to_tell": 1}, "mean_difference": -3.07, "mean_absolute_difference_as_percent_of_the_mean_size": 28.5, "mean_absolute_difference_in_changes_between_members_as_percent_of_their_mean_size": 244.8}, "CCSD(T) against ωB97M-V": {"on_each_member's_sign": {"agree": 4, "disagree": 0}, "on_each_pair's_order": {"agree": 5, "disagree": 0, "too_close_to_tell": 1}, "mean_difference": -0.69, "mean_absolute_difference_as_percent_of_the_mean_size": 6.4, "mean_absolute_difference_in_changes_between_members_as_percent_of_their_mean_size": 19.4}}}, {"quantity": "the adiabatic electron affinity, in eV", "methods_and_checks": ["Single points in PySCF, in a triple-zeta basis with diffuse functions (quadruple zeta for CCSD(T)), on ωB97X-D3(BJ) structures, with a shared spin–orbit shift and, unless the value is vertical, zero-point energy. A member may never have been made. Each ion has the lowest form that any start reached. Other isomers weren't searched for, and may lie lower. The check that follows covers only the members that are marked as within it. On 36 measured adiabatic electron affinities of transition metals' compounds (mostly oxides and carbonyls, with only two halides), ωB97M-V is off by a mean of 0.20 eV (9.8%), which passes the limit of 12% that was set beforehand, as do its trends."], "members": [{"member": "CrO2F (X = F)", "note": "The double hybrid lies 1.37 eV outside the other functionals' range for this value. Either side may be wrong, as where one determinant describes a species badly. In B2GP-PLYP-D3(BJ) the adiabatic affinity is above the vertical detachment energy, by up to 2.04 eV in electronic energy, which a method's own lowest structures and states couldn't give. These are single points on ωB97X-D3(BJ)'s, so at least one of the two values is poor there. Its own record has more doubts.", "ωB97M-V": 3.29, "PBE0-D3(BJ)": 3.22, "r²SCAN-D4": 2.83, "B2GP-PLYP-D3(BJ)": 4.66, "CCSD(T)": 3.13}, {"member": "CrO2Cl (X = Cl)", "note": "The double hybrid lies 1.36 eV outside the other functionals' range for this value. Either side may be wrong, as where one determinant describes a species badly. In B2GP-PLYP-D3(BJ) the adiabatic affinity is above the vertical detachment energy, by up to 2.11 eV in electronic energy, which a method's own lowest structures and states couldn't give. These are single points on ωB97X-D3(BJ)'s, so at least one of the two values is poor there. Its own record has more doubts.", "ωB97M-V": 3.62, "PBE0-D3(BJ)": 3.52, "r²SCAN-D4": 3.12, "B2GP-PLYP-D3(BJ)": 4.98, "CCSD(T)": 3.45}, {"member": "CrO2Br (X = Br)", "note": "In B2GP-PLYP-D3(BJ) the adiabatic affinity is above the vertical detachment energy, by up to 0.13 eV in electronic energy, which a method's own lowest structures and states couldn't give. These are single points on ωB97X-D3(BJ)'s, so at least one of the two values is poor there. In the reference determinant of CCSD(T), CrO2Br is a mixture of spins (⟨S²⟩ is 1.23, against 0.75 for a pure doublet), which makes CCSD(T) and B2GP-PLYP-D3(BJ) less sure.", "ωB97M-V": 3.69, "PBE0-D3(BJ)": 3.57, "r²SCAN-D4": 3.17, "B2GP-PLYP-D3(BJ)": 3.03, "CCSD(T)": 3.53}, {"member": "CrO2(OH) (X = OH, hydroxo)", "note": "The double hybrid lies 1.09 eV outside the other functionals' range for this value. Either side may be wrong, as where one determinant describes a species badly. In B2GP-PLYP-D3(BJ) the adiabatic affinity is above the vertical detachment energy, by up to 1.69 eV in electronic energy, which a method's own lowest structures and states couldn't give. These are single points on ωB97X-D3(BJ)'s, so at least one of the two values is poor there. Its own record has more doubts.", "ωB97M-V": 2.79, "PBE0-D3(BJ)": 2.68, "r²SCAN-D4": 2.29, "B2GP-PLYP-D3(BJ)": 3.88, "CCSD(T)": 2.53}], "agreement": {"margin": 0.05, "all methods": {"on_each_member's_sign": {"agree": 4, "disagree": 0}, "on_each_pair's_order": {"agree": 3, "disagree": 3}}, "PBE0-D3(BJ) against ωB97M-V": {"on_each_member's_sign": {"agree": 4, "disagree": 0}, "on_each_pair's_order": {"agree": 5, "disagree": 0, "too_close_to_tell": 1}, "mean_difference": -0.1, "mean_absolute_difference_as_percent_of_the_mean_size": 3.0, "mean_absolute_difference_in_changes_between_members_as_percent_of_their_mean_size": 5.3}, "r²SCAN-D4 against ωB97M-V": {"on_each_member's_sign": {"agree": 4, "disagree": 0}, "on_each_pair's_order": {"agree": 5, "disagree": 0, "too_close_to_tell": 1}, "mean_difference": -0.495, "mean_absolute_difference_as_percent_of_the_mean_size": 14.8, "mean_absolute_difference_in_changes_between_members_as_percent_of_their_mean_size": 5.9}, "B2GP-PLYP-D3(BJ) against ωB97M-V": {"on_each_member's_sign": {"agree": 4, "disagree": 0}, "on_each_pair's_order": {"agree": 3, "disagree": 3}, "mean_difference": 0.79, "mean_absolute_difference_as_percent_of_the_mean_size": 33.5, "mean_absolute_difference_in_changes_between_members_as_percent_of_their_mean_size": 209.9}, "CCSD(T) against ωB97M-V": {"on_each_member's_sign": {"agree": 4, "disagree": 0}, "on_each_pair's_order": {"agree": 6, "disagree": 0}, "mean_difference": -0.188, "mean_absolute_difference_as_percent_of_the_mean_size": 5.6, "mean_absolute_difference_in_changes_between_members_as_percent_of_their_mean_size": 10.2}}}, {"quantity": "the peak of the total cross section for ionisation by electrons, in Å²", "methods_and_checks": ["The binary-encounter-Bethe (BEB) model, on PySCF's Hartree–Fock orbitals with its threshold moved to DFT's ionisation energy, or on G₀W₀'s levels from ωB97X-D3(BJ). Both have core potentials beyond Ne. On 1 measured peak cross section of a transition metal's compound, BEB on Hartree–Fock's levels is off by 0.30 Å² (2.0%), but that is too few to judge."], "members": [{"member": "CrO2F (X = F)", "note": "In the reference determinant of CCSD(T), CrO2F is a mixture of spins (⟨S²⟩ is 1.22, against 0.75 for a pure doublet), which makes CCSD(T) and B2GP-PLYP-D3(BJ) less sure.", "BEB on Hartree–Fock's levels": 6.12, "BEB on G₀W₀'s levels": 7.34}, {"member": "CrO2Cl (X = Cl)", "note": "In the reference determinant of CCSD(T), CrO2Cl is a mixture of spins (⟨S²⟩ is 1.23, against 0.75 for a pure doublet), which makes CCSD(T) and B2GP-PLYP-D3(BJ) less sure.", "BEB on Hartree–Fock's levels": 7.99, "BEB on G₀W₀'s levels": 9.29}, {"member": "CrO2Br (X = Br)", "note": "In the reference determinant of CCSD(T), CrO2Br is a mixture of spins (⟨S²⟩ is 1.23, against 0.75 for a pure doublet), which makes CCSD(T) and B2GP-PLYP-D3(BJ) less sure.", "BEB on Hartree–Fock's levels": 8.78, "BEB on G₀W₀'s levels": 10.0}, {"member": "CrO2(OH) (X = OH, hydroxo)", "note": "In the reference determinant of CCSD(T), CrO2(OH) is a mixture of spins (⟨S²⟩ is 1.05, against 0.75 for a pure doublet), which makes CCSD(T) and B2GP-PLYP-D3(BJ) less sure.", "BEB on Hartree–Fock's levels": 6.99, "BEB on G₀W₀'s levels": 8.36}], "agreement": {"BEB on G₀W₀'s levels against BEB on Hartree–Fock's levels": {"on_each_member's_sign": {"agree": 4, "disagree": 0}, "on_each_pair's_order": {"agree": 6, "disagree": 0}, "mean_difference": 1.28, "mean_absolute_difference_as_percent_of_the_mean_size": 17.1, "mean_absolute_difference_in_changes_between_members_as_percent_of_their_mean_size": 5.9}}}, {"quantity": "the mean static electronic polarisability, in Å³", "methods_and_checks": ["ωB97M-V without its VV10 term, in PySCF, with all electrons in x2c-TZVPPall and diffuse functions. The polarisability is the electronic part alone, from the dipole in small static fields. The check that follows covers only the members that are marked as within it. On 16 measured polarisabilities (of hydrides, halides, three metallocenes and OsO4), ωB97M-V is off by a mean of 0.31 Å³ (3.6%), which passes the limit of 6% that was set beforehand, as do its trends."], "members": [{"member": "CrO2F (X = F)", "note": "In the reference determinant of CCSD(T), CrO2F is a mixture of spins (⟨S²⟩ is 1.22, against 0.75 for a pure doublet), which makes CCSD(T) and B2GP-PLYP-D3(BJ) less sure.", "ωB97M-V": 5.35}, {"member": "CrO2Cl (X = Cl)", "note": "In the reference determinant of CCSD(T), CrO2Cl is a mixture of spins (⟨S²⟩ is 1.23, against 0.75 for a pure doublet), which makes CCSD(T) and B2GP-PLYP-D3(BJ) less sure.", "ωB97M-V": 7.66}, {"member": "CrO2Br (X = Br)", "note": "In the reference determinant of CCSD(T), CrO2Br is a mixture of spins (⟨S²⟩ is 1.23, against 0.75 for a pure doublet), which makes CCSD(T) and B2GP-PLYP-D3(BJ) less sure.", "ωB97M-V": 8.85}, {"member": "CrO2(OH) (X = OH, hydroxo)", "note": "In the reference determinant of CCSD(T), CrO2(OH) is a mixture of spins (⟨S²⟩ is 1.05, against 0.75 for a pure doublet), which makes CCSD(T) and B2GP-PLYP-D3(BJ) less sure.", "ωB97M-V": 6.22}]}]}